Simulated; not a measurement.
{"formula": "Cu2ZnSnS4", "space_group": "I-4", "property": "second-order optical susceptibility", "method": {"name": "r²SCAN perturbation theory to third order, for the electrons at low frequency with the ions held", "program": "The DFT code, with our own scripts for the figures over directions", "known_error": "The error of these figures isn't known, since our tests against measurement counted no such run."}, "notes": ["The response has local fields but no excitons, and keeps r²SCAN's own gap, which is about 0.5 eV on its k-mesh, though a mesh can miss the band edges.", "Where copper's 3d shell is filled, it lies too high in r²SCAN, which tends to make the gap far too narrow, so the electrons' response may be several times too large.", "The values leave out spin–orbit coupling.", "The remaining notes are on the crystal's structure and ground state.", "r²SCAN puts Cu's and Ag's filled d levels too high, so such a compound's gap is typically 0.6 to 1.1 eV too narrow, and can close."], "caution": "Some of these results are doubtful; see the notes after them.", "structure": {"cell": {"a": 5.414, "c": 10.821}, "sites": [["Cu", "2a", 0, 0, 0], ["Cu", "2c", 0, 0.5, 0.25], ["Zn", "2b", 0, 0, 0.5], ["Sn", "2d", 0, 0.5, 0.75], ["S", "8g", 0.2423, 0.2642, 0.3791]], "relaxed_in": "r²SCAN", "starting_structure": "a measured one from the Crystallography Open Database"}, "values": {"powder_d_pm_per_V": null, "largest_d_with_pump_and_harmonic_polarised_alike_pm_per_V": null}, "ground_state": {"method": "r²SCAN", "program": "dft", "energy_above_hull_meV_per_atom": 2, "magnetic_order": "none"}, "notes_on_the_results": {"notes": ["This run failed a check, so its figures are only in these notes, as calculated, and aren't given as values. In r²SCAN the least direct gap is only 0.48 eV, which is too small for us to rely on a response of third order.", "d = χ⁽²⁾/2 in pm/V, with x, y and z along a, b and c: d₁₄ = −53.7, d₃₁ = −8.51, and symmetry gives the rest.", "Kurtz and Perry's root mean square over orientations, as for a powder, is 45.9 pm/V. With the pump and its harmonic polarised alike, d reaches 62.8 pm/V, at θ = 55° from z and φ = 40° from x.", "The electrons' refractive index at low frequency is 3.053 for light polarised across c and 3.042 along it. Miller's ratio, the powder's d over the cube of the mean susceptibility of 8.30, is 0.080 pm/V. The run bounds its own numerical error at 2.09 pm/V in an entry of d."]}, "run_times": {"this_property": ["r²SCAN DFPT Raman tensors and χ⁽²⁾ with their ground state (8 atoms, 5×5×5 k-mesh, 1,200-point k-mesh for the field's response in a reduced basis): 2.4 h on 16 vCPUs (AMD EPYC)."]}}